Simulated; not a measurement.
{"formula": "Y2GeO4(CO3)", "space_group": "P-1", "property": "lattice thermal conductivity", "of": {"temperature_K": 600}, "method": {"name": "the phonons' Boltzmann equation with three-phonon, four-phonon and isotope scattering, and wave-like tunnelling between branches, on forces from r²SCAN", "program": "The DFT code, phono3py 4.13 and FourPhonon 1.3, with our own scripts for the force constants", "known_error": "In our test of r²SCAN near 300 K on 7 crystals with such strongly damped phonons, it was typically a factor of 1.4 from the measured value, and mostly too low."}, "notes": ["The crystal is taken as perfectly ordered, and any mixing of its elements on one kind of site, as in a solid solution, would usually lower the conductivity, and greatly if their masses differ widely.", "The conductivity is a mean over directions, for the perfect lattice as it is at 0 K, whether or not that survives to this temperature.", "The force constants were fitted to the forces in 142 randomly displaced supercells, with Born charges found by perturbation theory with r²SCAN.", "The strongest bonds set the cubic forces' share, which says little of a loosely held atom.", "The carriers' medians are weighted by the heat that each mode carries, and that of the free path needn't be the product of the other two. These medians follow whichever modes still carry the heat, so more scattering can raise them.", "Branches are counted from the lowest at each wavevector.", "The phonons' mesh has 343 wavevectors, and a listed mode's share of the heat is that of all its equivalent wavevectors together. The modes nearest Γ also stand for the longer waves that the mesh misses, so their shares, and those of the lowest frequencies, depend on the mesh. The four-phonon rates are sampled at random, so the lifetime and share of a mode that is scattered mostly that way can be far off.", "Tunnelling between branches is in the conductivity, and is left out of the shares of the heat and of the medians.", "An element's sites are numbered in the order in which the structure lists them.", "Wavevectors q are in the reciprocal axes of the conventional cell.", "The remaining notes are on the crystal's structure and ground state.", "The gap in r²SCAN is typically 20 to 30% too narrow, by our tests."], "caution": "Some of these results are doubtful; see the notes after them.", "values": {"conductivity_W_per_m_K": 2.0, "conductivity_by_axis_W_per_m_K": {"a": 2.2, "b": 1.9, "c": 1.9}, "principal_conductivities_W_per_m_K": [1.8, 1.9, 2.3], "isotopically_pure_conductivity_W_per_m_K": 2.0, "conductivity_in_100_nm_grains_W_per_m_K": 1.8, "conductivity_by_axis_within_one_100_nm_grain_W_per_m_K": {"a": 2.0, "b": 1.7, "c": 1.7}, "frequency_below_which_heat_is_carried_in_100_nm_grains_cm-1": {"50%": 71, "90%": 260}, "percent_of_heat_by_the_lowest_three_branches_in_100_nm_grains": 63, "lattice_thermal_diffusivity_mm2_per_s": 0.67, "isochoric_heat_capacity_MJ_per_m3_K": 3.04, "heat_carriers": {"median_free_path_nm": 7.9, "median_speed_km_per_s": 3.2, "median_lifetime_ps": 2.5, "percent_of_heat_capacity_that_carries_half_the_heat": 0.69}, "frequency_below_which_heat_is_carried_cm-1": {"50%": 64, "90%": 236}, "percent_of_heat_by_frequency_cm-1": {"0 to 50": 30, "50 to 100": 40, "100 to 150": 12, "150 to 200": 6, "200 to 250": 4, "250 to 300": 2, "300 to 350": 1, "350 to 400": 1, "400 to 450": 1, "over 450": 4}, "percent_of_heat_by_branch": {"1": 25, "2": 26, "3": 18, "4": 3, "5": 4, "6": 2, "7 to 66": 23}, "modes_that_carry_the_most_heat": [{"branch": 1, "at": "q = (1/7, 0, 0)", "equivalent_wavevectors": 2, "frequency_cm-1": 27, "speed_km_per_s": 3.2, "lifetime_ps": 26, "percent_of_heat": 3.3}, {"branch": 2, "at": "q = (0, 1/7, 0)", "equivalent_wavevectors": 2, "frequency_cm-1": 24, "speed_km_per_s": 3.6, "lifetime_ps": 20, "percent_of_heat": 2.9}, {"branch": 3, "at": "q = (1/7, 0, −1/7)", "equivalent_wavevectors": 2, "frequency_cm-1": 56, "speed_km_per_s": 6.1, "lifetime_ps": 5.5, "percent_of_heat": 2.5}, {"branch": 3, "at": "q = (0, 0, 1/7)", "equivalent_wavevectors": 2, "frequency_cm-1": 54, "speed_km_per_s": 6.5, "lifetime_ps": 4.5, "percent_of_heat": 2.2}, {"branch": 2, "at": "q = (0, 0, 1/7)", "equivalent_wavevectors": 2, "frequency_cm-1": 31, "speed_km_per_s": 3.8, "lifetime_ps": 12, "percent_of_heat": 2.0}, {"branch": 1, "at": "q = (1/7, 0, −1/7)", "equivalent_wavevectors": 2, "frequency_cm-1": 24, "speed_km_per_s": 3.0, "lifetime_ps": 18, "percent_of_heat": 1.9}, {"branch": 1, "at": "q = (0, 1/7, 0)", "equivalent_wavevectors": 2, "frequency_cm-1": 20, "speed_km_per_s": 3.0, "lifetime_ps": 19, "percent_of_heat": 1.9}, {"branch": 3, "at": "q = (1/7, 0, 0)", "equivalent_wavevectors": 2, "frequency_cm-1": 56, "speed_km_per_s": 6.4, "lifetime_ps": 3.7, "percent_of_heat": 1.8}], "heat_capacity_weighted_anharmonic_linewidth_percent_of_frequency": 4.3, "cubic_forces_at_classical_thermal_displacements_percent_of_harmonic": 19, "four_phonon_percent_of_heat_carrying_phonons_scattering": 16, "tunnelling_percent_of_conductivity": 31}, "structure": {"cell": {"a": 6.566, "b": 6.703, "c": 6.729, "alpha": 96.78, "beta": 116, "gamma": 92.9}, "sites": [["Y", "2i", 0.2474, 0.3273, 0.3186], ["Y", "2i", 0.2508, 0.0862, 0.8001], ["Ge", "2i", 0.2368, 0.8376, 0.2547], ["C", "2i", 0.3041, 0.5878, 0.7693], ["O", "2i", 0.039, 0.2477, 0.9514], ["O", "2i", 0.1578, 0.712, 0.7543], ["O", "2i", 0.163, 0.0242, 0.4166], ["O", "2i", 0.234, 0.402, 0.669], ["O", "2i", 0.3744, 0.6569, 0.4118], ["O", "2i", 0.3974, 0.9769, 0.1586], ["O", "2i", 0.4821, 0.354, 0.1228]], "relaxed_in": "r²SCAN", "starting_structure": "a guess, made by putting other elements into another crystal's structure, and relaxing or resizing it with learned potentials"}, "ground_state": {"method": "r²SCAN", "program": "dft", "energy_above_hull_meV_per_atom": 0, "magnetic_order": "none"}, "notes_on_the_results": {"notes": ["The direction of the lowest principal value lies 33° from b.", "The conductivity would be 17% higher without four-phonon scattering, and unchanged in the relaxation-time approximation.", "Our own correction for the longest sound waves, which phono3py's mesh samples poorly, gives 11% of the conductivity.", "The grains' walls are taken to scatter every phonon. The conductivity in grains includes 0.62 W/(m K) of tunnelling, which was calculated again with the walls' scattering added to the modes' widths. The values by axis within one grain include tunnelling.", "Tunnelling isn't calculated again for the mean values without four-phonon scattering and with one isotope of each element, but is held at 0.62 W/(m K).", "By the fitted force constants, the lowest optical mode at Γ is 80 cm⁻¹, with 64% of its kinetic energy on Y (57% on Y1), 20% on O and 15% on Ge; and the lowest mode of the waves that double the cell, at q = (0, 0, 1/2), is 50 cm⁻¹, with 55% of its kinetic energy on Y (50% on Y1), 28% on O and 13% on Ge. A mode can be low because its atoms are heavy, so these shares needn't show which atom is held most loosely.", "At 600 K its phonons are strongly damped. Heat then also shifts their frequencies, which is left out, and can change the value by a third or more.", "A separate calculation of its harmonic spectrum, by frozen waves, found no imaginary mode at its own wavevectors."]}, "run_times": {"this_property": ["Drawing of randomly displaced supercells: 4 s on 4 vCPUs (AMD EPYC).", "r²SCAN single point, 118 runs: from 5 s (110 atoms, 2 k-points) to 20 s (110 atoms, 2×2×2 k-mesh) on 16 vCPUs (AMD EPYC), summing to 22 min.", "r²SCAN single point, 28 runs (66 atoms, 4 k-points): 11 to 22 s each on 4 vCPUs (AMD EPYC), summing to 8.0 min.", "r²SCAN DFPT permittivity and Born charges with their ground state (22 atoms, 48 k-points, further k-points of its own for the field's response): 13 s on 16 vCPUs (AMD EPYC).", "phono3py and FourPhonon, phonon Boltzmann transport with three-phonon scattering and randomly sampled four-phonon processes, after a fit of force constants to given forces (22 atoms, 343 three-phonon q-points): 19 min on 16 vCPUs (Intel Xeon).", "Together these used 11 vCPU-hours."]}}